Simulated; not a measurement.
{"formula": "Cs2Cu2P6O18·8H2O", "space_group": "P-1", "property": "relaxed structure and formation energy", "method": {"name": "r²SCAN", "program": "dft", "known_error": "On oxides and halides in our tests, it missed measured formation enthalpies by 0.07 eV per atom and volumes by 1% on average. Its competing phases and elements may have used one too. Put on one zero, their energies agreed within 0.13 meV per atom in nine of ten, but about one magnetic run in fifty ended in another state."}, "notes": ["The hull is built from a list of measured and predicted phases of these elements, in the same method. Most of those were relaxed by a learned potential and then loosely by DFT, which in a few left the potential's cell as it was.", "The formula unit of a net moment is CsCuH₈P₃O₁₃.", "In our tests the cohesive energies of 22 transition metals missed by 0.4 eV per atom on average, and a compound carries its elements' errors in proportion.", "The formation energy leaves out zero-point energy, which matters with so much hydrogen.", "A label such as Cu1 counts that element's sites, in the structure's order.", "The formation energy is relative to bcc Cs, fcc Cu, H₂ molecules, black P (measured enthalpies usually start from red P or else from white P, which lies higher) and O₂ molecules.", "Our list of phases has no other structure of this formula, so none was compared.", "r²SCAN can choose the wrong magnetic order, or give one to a crystal that really has none."], "caution": "Some of these results are doubtful; see the notes after them.", "values": {"formation_energy_eV_per_atom": -1.649, "energy_above_hull_meV_per_atom": 28, "cohesive_energy_eV_per_atom": 4.35, "band_gap_eV": 1.64, "gap_is_direct": true, "least_direct_gap_eV": 1.64, "density_g_per_cm3": 2.81, "volume_Å3_per_atom": 11.47, "magnetic_order": "ferromagnetic", "kind_of_order_is_decided_in_this_method": false, "net_moment_μB_per_formula_unit": 1.0, "dimensions_of_bonding": 3, "is_polar": false, "nearest_neighbours_Å": {"H–O": 0.97, "P–O": 1.48, "Cu–O": 1.95, "Cs–O": 3.07}, "neighbours": {"Cs": "12 O at 3.07 to 3.94 Å [1 more O at 4.16 Å]", "Cu1": "6 O (2 at 1.95, 2 at 1.97 and 2 at 2.55 Å)", "Cu2": "6 O (2 at 1.96, 2 at 1.97 and 2 at 2.43 Å) [CuO₆ octahedron, uneven bonds, angles 84 to 96°]", "H1, H4 and H7": "1 O at 0.98 to 0.99 Å, facing 1 O at 1.76 to 1.88 Å (O–H···O 164 to 168°)", "H2, H3, H5 and H6": "1 O at 0.99 to 1.00 Å, facing 1 O at 1.61 to 1.68 Å (O–H···O 167 to 177°)", "H8": "1 O at 0.97 Å, facing 1 O at 2.02 Å (O–H···O 169°)", "P1, P2 and P3": "4 O at 1.48 to 1.62 Å", "O1 and O6": "2 H at 0.99 to 1.00 Å (104 to 105° apart), 1 Cu at 1.96 to 1.97 Å and 1 Cs at 3.30 to 3.41 Å", "O2, O8 and O12": "1 P at 1.48 to 1.49 Å", "O3": "2 H at 0.99 Å (108° apart), 1 Cu at 1.95 Å and 2 Cs at 3.85 Å", "O4 and O13": "2 P at 1.60 to 1.62 Å (129 to 133° apart) and 1 Cs at 3.41 to 3.49 Å", "O5": "1 P at 1.49 Å and 2 Cs at 3.07 and 3.25 Å", "O7": "2 H at 0.97 and 0.98 Å (106° apart), 1 Cu at 2.55 Å and 2 Cs at 3.18 and 3.94 Å", "O9": "1 P at 1.50 Å, 1 Cu at 1.97 Å (P–O–Cu 137°) and 1 Cs at 3.18 Å", "O10": "2 P at 1.60 and 1.61 Å (126° apart)", "O11": "1 P at 1.49 Å, 1 Cu at 2.43 Å (P–O–Cu 120°) and 1 Cs at 3.14 Å"}, "shortest_distances_of_other_pairs_Å": {"Cs–P": 3.86, "Cs–Cu": 3.96}, "lowest_mixture_of_other_formulas": [{"formula": "Cs(H3PO4)(H2PO4)", "space_group": "P2_1/c", "share_of_atoms": 0.615, "formation_energy_eV_per_atom": -1.805, "structure_is_from": "the Materials Project"}, {"formula": "CuHPO4", "space_group": "R-3", "share_of_atoms": 0.269, "formation_energy_eV_per_atom": -1.654, "structure_is_from": "the Materials Project"}, {"formula": "H2O", "space_group": "Cmc2_1", "share_of_atoms": 0.115, "formation_energy_eV_per_atom": -1.045, "structure_is_from": "the Materials Project"}], "energy_above_that_mixture_meV_per_atom": 28}, "measured": ["The calculation began from the structure of COD 1007227 (Comptes Rendus Hebdomadaires des Seances de l'Academie des Sciences, Ser. II 318, 335, 1994).", "Measured: volume 11.66 Å³/atom (diffraction)."], "structure": {"cell": {"a": 7.557, "b": 8.606, "c": 9.801, "alpha": 101.9, "beta": 91.07, "gamma": 106.34}, "sites": [["Cs", "2i", 0.2251, 0.4139, 0.8293], ["Cu", "1a", 0, 0, 0], ["Cu", "1h", 0.5, 0.5, 0.5], ["H", "2i", 0.0342, 0.9021, 0.7453], ["H", "2i", 0.1147, 1.0027, 0.2408], ["H", "2i", 0.1641, 0.7779, 0.0378], ["H", "2i", 0.1781, 0.3106, 0.4586], ["H", "2i", 0.2558, 0.8808, 0.9248], ["H", "2i", 0.3094, 0.197, 0.4369], ["H", "2i", 0.3211, 0.3085, 0.1411], ["H", "2i", 0.3959, 0.1622, 0.0744], ["P", "2i", 0.2216, 0.7264, 0.5543], ["P", "2i", 0.3019, 0.6511, 0.2589], ["P", "2i", 0.4908, 1.0016, 0.2827], ["O", "2i", 0.0091, 0.0023, 0.7999], ["O", "2i", 0.0443, 0.721, 0.6188], ["O", "2i", 0.1386, 0.8371, 0.967], ["O", "2i", 0.1812, 0.6938, 0.3886], ["O", "2i", 0.1875, 0.6401, 0.1302], ["O", "2i", 0.2947, 0.3001, 0.4968], ["O", "2i", 0.3116, 0.2238, 0.0559], ["O", "2i", 0.3116, 0.0312, 0.3235], ["O", "2i", 0.3307, 0.6179, 0.5918], ["O", "2i", 0.3544, 0.9138, 0.5884], ["O", "2i", 0.3743, 0.5111, 0.2735], ["O", "2i", 0.4395, 0.9534, 0.8487], ["O", "2i", 0.4801, 0.8126, 0.2829]], "relaxed_in": "r²SCAN", "before_relaxation": {"source": "a measured one from the Crystallography Open Database", "space_group": "P-1", "cell": {"a": 7.615, "b": 8.651, "c": 9.832, "alpha": 102.26, "beta": 91.34, "gamma": 105.99}, "sites": [["Cs", "2i", 0.2169, 0.4159, 0.8235], ["Cu", "1a", 0, 0, 0], ["Cu", "1h", 0.5, 0.5, 0.5], ["H", "2i", 0.01, 0.905, 0.754], ["H", "2i", 0.08, 0.995, 0.242], ["H", "2i", 0.138, 0.768, 0.004], ["H", "2i", 0.19, 0.296, 0.464], ["H", "2i", 0.24, 0.867, 0.93], ["H", "2i", 0.29, 0.206, 0.449], ["H", "2i", 0.31, 0.295, 0.13], ["H", "2i", 0.4, 0.197, 0.049], ["P", "2i", 0.2239, 0.7282, 0.5529], ["P", "2i", 0.3072, 0.6516, 0.2596], ["P", "2i", 0.494, 0.999, 0.2823], ["O", "2i", 0.0068, 0.0031, 0.8], ["O", "2i", 0.0479, 0.7219, 0.6156], ["O", "2i", 0.1408, 0.8384, 0.9685], ["O", "2i", 0.1857, 0.6948, 0.3869], ["O", "2i", 0.1941, 0.6379, 0.13], ["O", "2i", 0.2948, 0.3008, 0.4949], ["O", "2i", 0.3036, 0.2249, 0.0514], ["O", "2i", 0.3171, 0.0308, 0.3198], ["O", "2i", 0.3333, 0.6214, 0.591], ["O", "2i", 0.3528, 0.9143, 0.5882], ["O", "2i", 0.3797, 0.5132, 0.2761], ["O", "2i", 0.4339, 0.9605, 0.8481], ["O", "2i", 0.4826, 0.8118, 0.2855]]}}, "notes_on_the_results": {"notes": ["DFT reaches this structure both by itself and after a learned potential has taken the relaxation's first steps. No distortion of lower symmetry was looked for, except any that an order of spins or orbitals brings, so the crystal may be unstable against one.", "Another state ties with parallel spins, which are shown by convention.", "The lowest orders that were compared lie within 1 meV per magnetic atom of each other, so in this method the crystal would order only below about 10 K, if at all, unless other pairs of spins couple more strongly.", "Through its 6 O, Cu1 shares no corner. Through its 6 O, Cu2 shares corners with 4 P. Through their 4 O, P1 and P2 each share corners with 1 Cu and 2 P (P–O–P 126 to 133°). Through its 4 O, P3 shares corners with 2 P (P–O–P 126 to 129°). That count leaves out Cs.", "The relaxed crystal is itself among the listed phases, one from the Materials Project, and the Materials Project or the COD lists a sample in its space group.", "The magnetic order is undecided, since the lowest states are too close to rank with confidence.", "The gap depends on the order: in r²SCAN and on the same k-points, another state, with opposed spins and no net moment, has a gap that is 0.07 eV wider.", "The band gap is direct, at the zone-boundary point k = (0.5, −0.5, 0). Both edges of the gap belong to the minority spin. Here k is in the reciprocal axes of the conventional cell.", "Without a U, the gap in r²SCAN of a compound with moments on an open d shell can be several times too narrow."]}, "run_times": {"relaxation_and_ground_state": ["The learned potential PET-MAD, first guess at the structure, which DFT may not use (52 atoms): 17 s on 4 vCPUs (Intel Xeon).", "r²SCAN single point, 22 runs: from 9 s (52 atoms, 12 k-points, light settings) to 71 s (104 atoms, 36 k-points, spin-polarised) on 16 vCPUs (AMD EPYC), summing to 8.0 min.", "r²SCAN relaxation, 2 runs (52 atoms, 18 k-points, spin-polarised): 44 s (8 steps) and 60 s (11 steps) on 16 vCPUs (AMD EPYC).", "r²SCAN single point with band energies, 3 runs (52 atoms, 72 k-points, spin-polarised): from 63 s (bands at 38 k-points) to 92 s (bands at 86 k-points) on 16 vCPUs (AMD EPYC), summing to 3.8 min.", "Together these used 3.6 vCPU-hours."]}}